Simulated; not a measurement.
{"formula": "Ca2NiRuGe2", "space_group": "P-4m2", "property": "band gap", "method": {"name": "HSE06, without phonons or spin–orbit coupling", "program": "dft", "known_error": "In our tests HSE06 closed several narrow gaps, of up to 0.3 eV, and an optical one of 0.75 eV. A zero can also be false where the real crystal has a lower symmetry."}, "structure": {"cell": {"a": 4.112, "c": 6.935}, "sites": [["Ca", "2g", 0, 0.5, 0.3238], ["Ni", "1a", 0, 0, 0], ["Ru", "1b", 0.5, 0.5, 0], ["Ge", "2g", 0, 0.5, 0.8055]], "relaxed_in": "r²SCAN", "starting_structure": "a calculated one from the Open Quantum Materials Database"}, "values": {"band_gap_eV": 0.0}, "ground_state": {"method": "r²SCAN", "program": "dft", "energy_above_hull_meV_per_atom": 27, "band_gap_eV": 0.0, "magnetic_order": "none"}, "run_times": {"this_property": ["HSE06 single point with band energies (6 atoms, 128 k-points, bands at 3 k-points): 21 s on 16 vCPUs (AMD EPYC)."]}}